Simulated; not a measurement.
{"material": "Re(0001) on N-ended TaN(0001) (tungsten carbide structure)", "family": "metal films on conducting carbides and nitrides", "design": {"metal": "Re(0001)", "substrate": "theta-TaN(0001):N"}, "interface": "Re(0001) on N-ended TaN(0001) (tungsten carbide structure)", "metal_structure": "hcp", "model": "A clean film on a clean face, at 0 K. It is strained to a common cell with at least six of its atoms to a layer, and never to a smaller one or a multiple of that, even where the two lattices match, so it usually meets the face at many different sites. The work of adhesion is the work to part them, or twice the metal's surface energy if that is less. The contact angle follows from it by the Young–Dupré equation.", "method": "r²SCAN+rVV10 with PAW at 450 eV, in the DFT code. The learned potential PET-MAD searched for the face's reconstruction and the film's placing, and DFT relaxed the lowest that it found, with the ceramic's lower half held and the film's outer layers rigid. There is no dipole correction. Each material's crystal and surface energy, and an insulator's band edges, were calculated once beforehand, and aren't among this design's timed runs.", "check_against_measurements": {"summary": "The work of adhesion was compared with published wetting, mostly read at second hand (Samsonov 1980, Xiao 1996, Nicholas 1998, Frage 2002, and others). Nearly all is of liquid drops, whose works were divided by 0.78, the median ratio of the liquids' measured tensions to the calculated surface energies. Only six pairs on these crystals were scored, too few for a verdict. Changes between Ag, Cu, Co and Ni on TiN were 0.89 J/m² off, against 1.68 for predicting none. The one change of substrate was 2.7 J/m² off, against a single doubtful angle for Co on ZrN, so the least change is supported only for a change of metal. On TiN and TiC, Ag, Cu, Co and Sn came out 0.5 to 1.2 J/m² too high. Pairs that reacted in the laboratory or were disputed were left out, though some are allowed here, such as Co on TiC. The angle was not scored, and the height is unchecked. Those six are all on the rock salt structure. Two that were found later, Cu on Mo₂C and Ag on Ti₂SnC, were missed by 0.1 and 0.2 J/m². The second was calculated to wet fully, so its value is just twice silver's surface energy. The other structures are unchecked, as are films of Sb, Bi and compounds.", "properties": {"work of adhesion": {"bar": "missed, with an error in a change of 1.30 J/m² where at most 0.45 was allowed, on 4 independent changes where 8 were needed", "least_change_taken_as_resolved": "1.5 J/m²"}}}, "warnings": ["This face's ending names its highest atoms, or an ionic crystal's highest cation, which needn't make up its whole outer plane."], "work_of_adhesion_J_per_m2": 4.5, "work_to_part_J_per_m2": 4.5, "work_to_part_before_sides_relax_J_per_m2": 6.49, "work_to_part_by_PET_MAD_J_per_m2": 3.9, "given_back_as_sides_relax_J_per_m2": {"film": 0.25, "ceramic": 1.73}, "contact_angle_degrees": 66, "metal_surface_energy_J_per_m2": 3.21, "ceramic_surface_energy_mean_of_both_faces_J_per_m2": 4.51, "first_layer_above_highest_ceramic_atom_angstrom": 1.54, "first_layer_to_nearest_ceramic_atom": {"Re–Ta": {"least_angstrom": 2.92, "mean_angstrom": 3.14, "film_atoms": 13, "film_atoms_near_the_least": 10, "near_means_within_angstrom": 0.35}, "Re–N": {"least_angstrom": 1.97, "mean_angstrom": 2.06, "film_atoms": 13, "film_atoms_near_the_least": 13, "near_means_within_angstrom": 0.35}}, "in_the_top_angstrom_of_a_cell_of_the_bare_face": "1 N", "area_angstrom2": 89.2, "film_principal_strains": [0.0227, 0.0227], "angle_as_laid_between_film_shortest_in_plane_bond_and_face_shortest_repeat_degrees": 16.1, "k_mesh": [3, 3, 1], "crystals": ["TaN is indexed in P-6m2, with a = 2.930 Å, c = 2.880 Å, as DFT relaxed it. It started from the Crystallography Open Database's entry 1538016, which PET-MAD relaxed first."], "structure_relaxed_by_PET_MAD": {"cell_angstrom": [[-0.0, -10.149, 0.0], [8.789, -5.075, 0.0], [0.0, 0.0, 26.364]], "elements": ["Ta", "Ta", "Ta", "Ta", "Ta", "Ta", "Ta", "Ta", "Ta", "Ta", "Ta", "Ta", "N", "N", "N", "N", "N", "N", "N", "N", "N", "N", "N", "N", "Ta", "Ta", "Ta", "Ta", "Ta", "Ta", "Ta", "Ta", "Ta", "Ta", "Ta", "Ta", "N", "N", "N", "N", "N", "N", "N", "N", "N", "N", "N", "N", "Ta", "Ta", "Ta", "Ta", "Ta", "Ta", "Ta", "Ta", "Ta", "Ta", "Ta", "Ta", "N", "N", "N", "N", "N", "N", "N", "N", "N", "N", "N", "N", "Re", "Re", "Re", "Re", "Re", "Re", "Re", "Re", "Re", "Re", "Re", "Re", "Re", "Re", "Re", "Re", "Re", "Re", "Re", "Re", "Re", "Re", "Re", "Re", "Re", "Re", "Re", "Re", "Re", "Re", "Re", "Re", "Re", "Re", "Re", "Re", "Re", "Re", "Re", "Re", "Re", "Re", "Re", "Re", "Re", "Re", "Re", "Re", "Re", "Re", "Re", "Re"], "positions_angstrom": [[7.329, -12.69, 5.5], [5.864, -10.152, 5.5], [2.934, -10.152, 5.5], [7.329, -7.615, 5.5], [4.399, -7.615, 5.5], [1.469, -7.615, 5.5], [5.864, -5.078, 5.5], [2.934, -5.078, 5.5], [0.004, -5.078, 5.5], [4.399, -2.54, 5.5], [1.469, -2.54, 5.5], [0.004, -0.003, 5.5], [4.394, -10.994, 6.962], [2.929, -8.457, 6.962], [8.789, -13.532, 6.962], [4.394, -5.92, 6.962], [1.464, -5.92, 6.962], [7.324, -10.994, 6.962], [2.929, -3.382, 6.962], [8.789, -8.457, 6.962], [5.859, -8.457, 6.962], [1.464, -10.994, 6.962], [7.324, -5.92, 6.962], [5.859, -13.532, 6.962], [7.324, -12.686, 8.377], [5.86, -10.149, 8.377], [2.93, -10.149, 8.377], [7.325, -7.612, 8.377], [4.395, -7.612, 8.377], [1.465, -7.612, 8.377], [5.86, -5.075, 8.377], [2.93, -5.075, 8.377], [-0.0, -5.075, 8.377], [4.395, -2.537, 8.377], [1.465, -2.537, 8.377], [0.0, 0.0, 8.377], [4.398, -10.992, 9.804], [2.928, -8.461, 9.804], [0.001, -8.468, 9.815], [4.402, -5.913, 9.793], [1.463, -5.931, 9.77], [7.325, -11.004, 9.794], [2.94, -3.377, 9.77], [-0.01, -3.375, 9.77], [5.856, -8.453, 9.803], [1.456, -0.84, 9.794], [7.313, -5.915, 9.815], [5.868, -3.375, 9.815], [7.349, -12.697, 11.276], [5.882, -10.153, 11.276], [2.911, -10.163, 11.278], [7.293, -7.604, 11.274], [4.385, -7.584, 11.276], [1.472, -7.639, 11.276], [5.855, -5.045, 11.275], [2.934, -5.069, 11.262], [-0.002, -5.08, 11.262], [4.415, -12.662, 11.274], [1.459, -2.532, 11.261], [-0.025, -10.166, 11.275], [4.405, -10.966, 12.56], [2.947, -8.471, 12.568], [0.06, -8.58, 12.711], [4.431, -5.84, 12.538], [1.46, -5.937, 12.429], [7.371, -11.065, 12.538], [2.95, -3.374, 12.43], [-0.013, -3.367, 12.43], [5.828, -8.456, 12.56], [1.379, -11.0, 12.537], [7.185, -5.913, 12.714], [5.932, -13.414, 12.715], [4.403, -9.315, 13.979], [4.964, -12.04, 14.279], [7.68, -12.707, 14.174], [10.516, -13.503, 14.276], [5.695, -14.909, 14.174], [8.59, -15.52, 14.177], [11.117, -16.286, 14.376], [6.475, -17.589, 14.278], [9.103, -18.334, 14.395], [11.792, -19.019, 14.393], [7.079, -20.284, 14.377], [9.855, -21.003, 14.393], [3.769, -16.716, 14.373], [11.613, -14.74, 16.394], [3.512, -12.436, 16.428], [6.206, -13.242, 16.382], [8.863, -13.978, 16.386], [4.196, -15.181, 16.417], [6.896, -15.912, 16.382], [9.58, -16.683, 16.421], [4.861, -17.911, 16.395], [7.544, -18.647, 16.431], [10.252, -19.453, 16.473], [5.49, -10.476, 16.395], [8.19, -11.269, 16.421], [10.907, -22.2, 16.426], [4.391, -9.303, 18.639], [5.067, -12.035, 18.639], [7.772, -12.816, 18.639], [10.476, -13.596, 18.639], [5.743, -14.768, 18.639], [8.448, -15.548, 18.639], [11.152, -16.329, 18.639], [6.419, -17.5, 18.639], [9.124, -18.281, 18.639], [11.828, -19.061, 18.639], [7.096, -20.232, 18.639], [9.8, -21.013, 18.639], [3.715, -16.719, 18.639], [11.603, -14.768, 20.864], [3.49, -12.425, 20.864], [6.194, -13.206, 20.864], [8.899, -13.987, 20.864], [4.166, -15.158, 20.864], [6.87, -15.939, 20.864], [9.575, -16.719, 20.864], [4.842, -17.89, 20.864], [7.546, -18.671, 20.864], [10.251, -19.452, 20.864], [5.518, -10.474, 20.864], [8.222, -11.254, 20.864], [10.927, -22.184, 20.864]]}, "structure_relaxed_by_DFT": {"cell_angstrom": [[-0.0, -10.149, 0.0], [8.789, -5.075, 0.0], [0.0, 0.0, 26.364]], "elements": ["Ta", "Ta", "Ta", "Ta", "Ta", "Ta", "Ta", "Ta", "Ta", "Ta", "Ta", "Ta", "N", "N", "N", "N", "N", "N", "N", "N", "N", "N", "N", "N", "Ta", "Ta", "Ta", "Ta", "Ta", "Ta", "Ta", "Ta", "Ta", "Ta", "Ta", "Ta", "N", "N", "N", "N", "N", "N", "N", "N", "N", "N", "N", "N", "Ta", "Ta", "Ta", "Ta", "Ta", "Ta", "Ta", "Ta", "Ta", "Ta", "Ta", "Ta", "N", "N", "N", "N", "N", "N", "N", "N", "N", "N", "N", "N", "Re", "Re", "Re", "Re", "Re", "Re", "Re", "Re", "Re", "Re", "Re", "Re", "Re", "Re", "Re", "Re", "Re", "Re", "Re", "Re", "Re", "Re", "Re", "Re", "Re", "Re", "Re", "Re", "Re", "Re", "Re", "Re", "Re", "Re", "Re", "Re", "Re", "Re", "Re", "Re", "Re", "Re", "Re", "Re", "Re", "Re", "Re", "Re", "Re", "Re", "Re", "Re"], "positions_angstrom": [[7.329, -12.69, 5.5], [5.864, -10.152, 5.5], [2.934, -10.152, 5.5], [7.329, -7.615, 5.5], [4.399, -7.615, 5.5], [1.469, -7.615, 5.5], [5.864, -5.078, 5.5], [2.934, -5.078, 5.5], [0.004, -5.078, 5.5], [4.399, -2.54, 5.5], [1.469, -2.54, 5.5], [0.004, -0.003, 5.5], [4.394, -10.994, 6.962], [2.929, -8.457, 6.962], [8.789, -13.532, 6.962], [4.394, -5.92, 6.962], [1.464, -5.92, 6.962], [7.324, -10.994, 6.962], [2.929, -3.382, 6.962], [8.789, -8.457, 6.962], [5.859, -8.457, 6.962], [1.464, -10.994, 6.962], [7.324, -5.92, 6.962], [5.859, -13.532, 6.962], [7.324, -12.686, 8.377], [5.86, -10.149, 8.377], [2.93, -10.149, 8.377], [7.325, -7.612, 8.377], [4.395, -7.612, 8.377], [1.465, -7.612, 8.377], [5.86, -5.075, 8.377], [2.93, -5.075, 8.377], [0.0, -5.075, 8.377], [4.395, -2.537, 8.377], [1.465, -2.537, 8.377], [0.0, 0.0, 8.377], [4.403, -10.989, 9.81], [2.931, -8.467, 9.811], [0.003, -8.47, 9.816], [4.4, -5.918, 9.806], [1.466, -5.934, 9.783], [7.325, -11.0, 9.806], [2.942, -3.375, 9.784], [-0.012, -3.377, 9.783], [5.851, -8.454, 9.811], [1.461, -0.843, 9.805], [7.313, -5.917, 9.816], [5.869, -3.375, 9.816], [7.361, -12.7, 11.282], [5.878, -10.152, 11.282], [2.919, -10.161, 11.282], [7.301, -7.596, 11.263], [4.389, -7.595, 11.281], [1.464, -7.641, 11.263], [5.854, -5.036, 11.283], [2.934, -5.083, 11.255], [-0.009, -5.073, 11.255], [4.421, -12.673, 11.263], [1.472, -2.529, 11.255], [-0.029, -10.174, 11.282], [4.396, -10.986, 12.571], [2.94, -8.46, 12.576], [0.048, -8.565, 12.704], [4.404, -5.824, 12.571], [1.451, -5.929, 12.409], [7.406, -11.051, 12.57], [2.945, -3.39, 12.41], [0.0, -3.366, 12.409], [5.85, -8.46, 12.571], [1.38, -11.035, 12.57], [7.208, -5.908, 12.707], [5.931, -13.437, 12.709], [4.404, -9.313, 14.012], [4.952, -12.092, 14.25], [7.671, -12.744, 14.183], [10.486, -13.465, 14.247], [5.735, -14.9, 14.184], [8.569, -15.495, 14.186], [11.239, -16.237, 14.296], [6.531, -17.579, 14.249], [9.137, -18.351, 14.332], [11.768, -19.039, 14.332], [6.974, -20.208, 14.297], [9.858, -20.971, 14.332], [3.756, -16.84, 14.296], [11.6, -14.735, 16.342], [3.493, -12.464, 16.389], [6.187, -13.257, 16.33], [8.864, -13.954, 16.332], [4.189, -15.196, 16.345], [6.921, -15.925, 16.33], [9.6, -16.686, 16.346], [4.878, -17.903, 16.344], [7.582, -18.654, 16.389], [10.255, -19.453, 16.46], [5.494, -10.496, 16.342], [8.184, -11.255, 16.347], [10.897, -22.168, 16.389], [4.394, -9.304, 18.603], [5.07, -12.036, 18.603], [7.775, -12.817, 18.603], [10.479, -13.598, 18.603], [5.747, -14.768, 18.603], [8.451, -15.549, 18.603], [11.156, -16.33, 18.603], [6.423, -17.501, 18.603], [9.127, -18.282, 18.603], [11.832, -19.062, 18.603], [7.099, -20.234, 18.603], [9.803, -21.014, 18.603], [3.718, -16.72, 18.603], [11.606, -14.769, 20.828], [3.493, -12.426, 20.828], [6.197, -13.207, 20.828], [8.902, -13.988, 20.828], [4.169, -15.159, 20.828], [6.874, -15.94, 20.828], [9.578, -16.72, 20.828], [4.845, -17.891, 20.828], [7.55, -18.672, 20.828], [10.254, -19.453, 20.828], [5.521, -10.475, 20.828], [8.226, -11.255, 20.828], [10.93, -22.185, 20.828]]}, "notes_on_the_results": {"warnings": ["The ceramic's top, from which the height is taken, is at its highest N, and 0.33 Å above the bare face's. Of the atoms in its outer 1 Å, 9 of 12 N have risen by 0.19 to 0.33 Å. The rest have kept their heights within 0.1 Å."]}, "run_times": ["search of a film's placings with PET-MAD (124 atoms): 65 s on 16 vCPUs (Intel Xeon).", "r²SCAN+rVV10 relaxation of a slab, 5 runs (52 to 124 atoms): 39 to 927 s each on 16 vCPUs (AMD EPYC)."]}